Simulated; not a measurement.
{"step": "SiH2I2* → SiH2I* + I*", "covered_by": "Si*, 21 in the cell, or 16.9 a nm²", "face": "tetragonal MoSi₂(112)", "about": "Part of a network of reactions for the thermal atomic layer deposition of MoSi2 on itself. The slab was cut from the crystal at rev-vdW-DF2's lattice (a = 3.215, c = 7.867 Å), and is 8.3 Å thick, with its lowest 57% of atoms held and Si outermost. In rev-vdW-DF2 it had the lowest surface energy of 19 endings of 9 low-index faces that aren't polar, each in its smallest cell, at chemical potentials midway between those of the film's equilibria with its two neighbouring solids. In rev-vdW-DF2's tests of this slab with Cl, CO and an adatom, a finer k-mesh than the energies' moved an energy of adsorption by up to 0.02 eV (1.8%), a wider cell (where the site was the same) by 0.03 eV (2.3%), and more held layers by 0.09 eV (7.4%), where the percentages are of those energies' mean size. Its outer atoms shift off their symmetric places, in patterns that lie within 0.02 eV a cell of one another. The film is taken to be this form of the crystal, though it may grow in another, or be amorphous.", "method": "Plane-wave PAW DFT in our DFT code. rev-vdW-DF2 made the structures and vibrations, from starts that learned potentials proposed, and r²SCAN+rVV10, optB88-vdW and RPBE are single points on those structures. optB88-vdW is close kin to rev-vdW-DF2, so their agreement shows little. RPBE has no dispersion, so it binds large fragments too weakly, to the slab and to each other. A star marks what is adsorbed. Energies are electronic, with no zero-point energy unless they say so. PET-MAD ran with D3 dispersion. The slab is Mo24Si60, with its lowest 48 atoms held, in a cell of 1.24 nm² by 30 Å, with a dipole correction. Its k-mesh is 2×2 shifted for structures and 3×3 for energies, which are extrapolated from a Gaussian smearing of 0.2 eV. Each energy had a search for lower electronic states. rev-vdW-DF2's also tested for a magnet, and the other methods have spin only where it found one. In a bond or a structure the slab's atoms are marked (s) and the layer's (l), and z is from the slab's highest atom under the layer alone. Atoms count as bonded within 1.22 times the sum of their covalent radii plus 0.1 Å, and hollows of different stacking aren't told apart. Wavenumbers are with the slab held still, so by the reduced mass the stretch of a bond to one of its atoms is too low, by up to about half where that atom is much the lighter. The layer is held still too, so the stretch of a heavy atom's bond to one of its light atoms can be several times too low. The layer serves as the surface. Its atoms stay near their places in the lowest arrangement found in which all touch the slab, and none of the slab's moves by over about 1.8 Å. Each energy is taken against that layer alone. Whatever the equation names is added to the whole layer. Whether such a layer would form, or last at a process's temperature, isn't tested here. Each reactant and product is at its lowest found, in a cell of its own with the whole layer. But SiH2I2* was sought by landing the free molecule, so a lower form may lie behind a barrier. A path may pass through such a form, and the values still count from the given one.", "the_layer_alone_in_rev-vdW-DF2": {"copies_by_their_bonds": {"Si to 1 Si": 10, "Si to 1 Mo and 2 Si": 5, "Si to 1 Mo and 3 Si": 2, "no bond to the slab": 2, "Si to 1 Mo and 1 Si": 1, "Si to 1 Mo and 4 Si": 1}, "contacts_of_bonding_length_between_copies": {"Si–Si": 33}, "it_rebuilds_the_face": "It moves atoms of the slab by up to about 1.6 Å."}, "search": "The learned potential PET-MAD began 18 scans and 40 guesses with the bonds half made, and refined the lowest. DFT tried 3 of its lowest paths, and a lower one may exist. Moves between sites are taken to be faster than the step.", "known_errors": ["Against 15 barriers of small molecules on Ru, Rh, Ir and NiAl, derived from measurements (three are those of functionals that match molecular beams, one of them RPBE), the mean absolute error was 0.41 eV (46% of the mean size) in rev-vdW-DF2, 0.50 (55%) in r²SCAN+rVV10, 0.35 (39%) in optB88-vdW and 0.16 (18%) in RPBE. On average rev-vdW-DF2 put the 7 from the gas 0.56 eV (77%) too low, the 5 splittings on the surface 0.29 eV (31%) too low and the 3 recombinations 0.28 eV (22%) too high. In rev-vdW-DF2, 29 differences between them of over 0.2 eV (0.87 on average) were 58% off, and 86% had the right sign. So rev-vdW-DF2 missed our pass mark (0.2 eV and 25%, with differences under 50% off and 85% right in sign). RPBE met it. Trends between faces are barely tested. No measured case had a halogen, a precursor or a large ligand, or was on Mo or a silicide.", "That check is of clean faces. Among spectators only two values were checked, water's binding among O on Ru and CO's barrier to burning among O on Rh (with 0.44 of a layer, against the measured 0.5), and the mean absolute error was 0.18 eV (20% of the mean size) in rev-vdW-DF2, 0.33 (37%) in r²SCAN+rVV10, 0.18 (21%) in optB88-vdW and 0.27 (30%) in RPBE. These are too few for a pass.", "A lower arrangement may exist. A fragment that is no step's reactant has seldom had such a start.", "Of 161 random states and tops on covered faces, a search twice as long from another seed found one lower by over 0.1 eV for 29 (18%), by 1.12 eV at most, and only a higher one for 25. It found one for 1 of the 2 that had none.", "In 14 random cases with no spin in the narrower cells, VASP's r²SCAN+rVV10 gave the saddles' heights over their two ends within 0.008 eV of this program's on average (1.0% of their mean size), and 0.04 eV at worst."], "outcome": "The top is a saddle that was converged on DFT's forces, with a negative curvature along its mode. DFT relaxations from its two sides gave the structures before and after it. Those could stop at 0.05 eV/Å, so either may be a shelf and no true minimum.", "top_above_the_reactants_eV": {"covered": {"rev-vdW-DF2": 0.19, "r²SCAN+rVV10": 0.21, "optB88-vdW": 0.25, "RPBE": 0.36, "range": "0.17 eV, 67% of their mean size (0.06 eV without RPBE)"}, "clean": {"rev-vdW-DF2": 0.18, "r²SCAN+rVV10": 0.22, "optB88-vdW": 0.23, "RPBE": 0.19}}, "top_above_the_free_molecule_eV": {"covered": {"rev-vdW-DF2": -0.49, "r²SCAN+rVV10": -0.44, "optB88-vdW": -0.54, "RPBE": 0.64, "range": "1.18 eV, 224% of their mean size (0.10 eV without RPBE)", "signs": "differ, but only by RPBE's"}, "clean": {"rev-vdW-DF2": -0.46, "r²SCAN+rVV10": -0.43, "optB88-vdW": -0.48, "RPBE": 0.36}}, "top_above_the_products_eV": {"covered": {"rev-vdW-DF2": 1.63, "r²SCAN+rVV10": 1.87, "optB88-vdW": 1.66, "RPBE": 1.82, "range": "0.24 eV, 14% of their mean size (0.24 eV without RPBE)"}, "clean": {"rev-vdW-DF2": 1.51, "r²SCAN+rVV10": 1.69, "optB88-vdW": 1.58, "RPBE": 1.55}}, "reaction_energy_eV": {"covered": {"rev-vdW-DF2": -1.45, "r²SCAN+rVV10": -1.66, "optB88-vdW": -1.41, "RPBE": -1.46, "range": "0.25 eV, 17% of their mean size (0.25 eV without RPBE)", "signs": "agree"}, "clean": {"rev-vdW-DF2": -1.33, "r²SCAN+rVV10": -1.47, "optB88-vdW": -1.35, "RPBE": -1.36}}, "rise_of_the_top_from_the_clean_face_eV": {"rev-vdW-DF2": -0.03, "r²SCAN+rVV10": -0.01, "optB88-vdW": -0.06, "RPBE": 0.28, "range": "0.34 eV, of values near zero (0.05 eV without RPBE)", "signs": "differ, but only by RPBE's"}, "rates": {"about": "By transition-state theory, at kT/h over the highest in free energy of the top and the two sides, with no tunnelling, diffusion or count of equivalent paths. Where two fragments meet, a constant is per site, and is to be multiplied by both coverages. The adsorbate's atoms vibrate harmonically on a rigid slab, with imaginary modes and those under 50 cm⁻¹ raised to that, which understates the entropy of what is loosely bound. They leave out the layer's own vibrations and the entropy of its arrangements.", "°C": [200, 300, 400], "forward": {"rev-vdW-DF2_zero_point_change_to_the_top_eV": -0.02, "rev-vdW-DF2_prefactor_over_the_top_at_300_°C_per_s": "2.1e+12", "log10_rate_constant_per_s": {"rev-vdW-DF2": [10.5, 10.9, 11.1], "r²SCAN+rVV10": [10.3, 10.6, 10.9], "optB88-vdW": [9.9, 10.3, 10.6], "RPBE": [8.7, 9.4, 9.8], "range": [1.8, 1.5, 1.3], "range_without_RPBE": [0.6, 0.6, 0.5]}}, "backward": {"rev-vdW-DF2_zero_point_change_to_the_top_eV": -0.01, "rev-vdW-DF2_prefactor_over_the_top_at_300_°C_per_s": "2.5e+12", "log10_rate_constant_per_s": {"rev-vdW-DF2": [-4.9, -1.9, 0.2], "r²SCAN+rVV10": [-7.5, -4.0, -1.6], "optB88-vdW": [-5.2, -2.1, 0.0], "RPBE": [-6.9, -3.5, -1.1], "range": [2.6, 2.1, 1.8], "range_without_RPBE": [2.6, 2.1, 1.8]}}, "from_the_gas": {"about": "Of an ideal gas that is trapped at every collision, and then either leaves or takes this step, on 15 sites a nm².", "collisions_per_site_and_s_at_10_Pa": [4800.0, 4400.0, 4000.0], "log10_chance_per_collision": {"rev-vdW-DF2": [-0.2, -0.6, -1.0], "r²SCAN+rVV10": [-0.4, -0.9, -1.3], "optB88-vdW": [-0.1, -0.3, -0.6], "RPBE": [-11.7, -10.3, -9.3], "range": [11.6, 10.0, 8.7], "range_without_RPBE": [0.3, 0.6, 0.7]}}}, "in_rev-vdW-DF2": {"apart": {"SiH2I2*": "no bond to the slab", "I*": "I to 1 Si", "SiH2I*": "Si to 1 Si"}, "along_the_path": {"before": {"eV_against_the_top_on_the_structures_mesh": -0.18, "parting_Si2–I5_Å": 2.47, "bonded": "no bond to the slab"}, "top": {"eV_against_the_top_on_the_structures_mesh": 0.0, "parting_Si2–I5_Å": 2.56, "bonded": "Si to 1 Si"}, "after": {"eV_against_the_top_on_the_structures_mesh": -0.98, "parting_Si2–I5_Å": 4.09, "bonded": "Si to 1 Si; I to 1 Si"}}, "at_the_top": {"bonds_to_the_slab_Å": {"Si2–Si(l)": [2.82]}, "own_bonds_Å": {"I1–Si2": 2.53, "Si2–H3": 1.5, "Si2–H4": 1.5, "Si2–I5": 2.56}, "bader_charge_e": -0.15, "bader_charges_e": {"I1": -0.44, "Si2": 1.97, "H3": -0.62, "H4": -0.63, "I5": -0.42}, "work_function_eV": {"the_layer_alone": 4.62, "with_it": 4.81}, "wavenumbers_cm-1": "70i 13 26 31 55 66 73 244 296 471 549 763 927 2088 2114", "structure_Å": "I1 0.00 0.00 4.66; Si2 0.65 2.44 4.85; H3 2.10 2.73 4.59; H4 0.48 2.54 6.33; I5 -0.99 4.34 4.34; Si(l) 0.75 2.32 2.03"}}, "notes": ["SiH2I2* is taken as it lands from the gas, with no full bond from its Si to the slab. A form with one may be much lower, and may be the one in which it lands on another face.", "In RPBE the reactant lies above the free molecule at this structure, so barriers and rates from that state mean little there."], "doubts": ["Some of these results are doubtful; see the notes after them."], "notes_on_the_results": {"doubts": ["SiH2I2* moves distant atoms of the slab or the layer by up to 0.57 Å, so its energy may include a change of the face itself.", "I* moves distant atoms of the slab or the layer by up to 1.17 Å, so its energy may include a change of the face itself.", "SiH2I* moves distant atoms of the slab or the layer by up to 0.58 Å, so its energy may include a change of the face itself.", "The top moves distant atoms of the slab or the layer by up to 0.58 Å, so its energy may include a change of the face itself.", "The top is taken against the reactant's rearranged layer too."]}, "run_times": ["a search for a fragment's layers with the learned potential PET-MAD (113 atoms): 2,237 s on 16 vCPUs (AMD EPYC).", "anneals by molecular dynamics, and relaxations with a learned potential, and not DFT (105 atoms): 147 s on one shared H100.", "relaxations with a learned potential, and not DFT (105 atoms): 1 s on one shared H100.", "rev-vdW-DF2 relaxation of a slab in our DFT code, 5 runs (105 atoms): 83 to 396 s each on 16 vCPUs (AMD EPYC, Intel Xeon).", "rev-vdW-DF2 single point on a slab in our DFT code, with a search for lower electronic states, 6 runs (105 to 110 atoms): 26 to 1,522 s each on 16 vCPUs (AMD EPYC, Intel Xeon).", "a search for a fragment's poses with the learned potential PET-MAD (110 atoms): 738 s on 16 vCPUs (AMD EPYC).", "a search for a step's saddles with the learned potential PET-MAD (110 atoms): 1,457 s on 16 vCPUs (AMD EPYC).", "rev-vdW-DF2 search for a saddle and its ends in our DFT code, with the learned potential PET-MAD choosing the steps (110 atoms): 996 s on 16 vCPUs (AMD EPYC).", "r²SCAN+rVV10 single point on a slab in our DFT code, with a search for lower electronic states, 3 runs (105 to 110 atoms): 295 to 492 s each on 16 vCPUs (Intel Xeon).", "optB88-vdW single point on a slab in our DFT code, with a search for lower electronic states, 3 runs (105 to 110 atoms): 58 to 161 s each on 16 vCPUs (AMD EPYC, Intel Xeon).", "RPBE single point on a slab in our DFT code, with a search for lower electronic states, 3 runs (105 to 110 atoms): 43 to 111 s each on 16 vCPUs (AMD EPYC, Intel Xeon).", "rev-vdW-DF2 force constants of an adsorbate by finite differences in our DFT code (110 atoms): 2,033 s on 16 vCPUs (Intel Xeon)."]}